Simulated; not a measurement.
{"formula": "Rb2NiF4", "space_group": "I4/mmm", "property": "orbital make-up of the electronic states", "method": {"name": "r²SCAN+U (U = 2.4 eV on Ni), with Löwdin's projections of the states", "program": "our DFT code", "known_error": "In our tests on eleven compounds of Cr to Ni, VASP's U, which acts on other orbitals than our DFT code's, gave the d states 1 to 9 points more of the valence edge, in one made the lowest empty state another band's, and moved the d states' centre up by up to 0.4 eV and the anion's p down by up to 0.6 in the five where those were compared, while another choice of orbitals often changes a share by 10 to 60% of itself."}, "notes": ["Our DFT code projects the states on free atoms' orbitals, made orthogonal by Löwdin's method, and our own script averages over energy, so counts and shares are approximate.", "A shell's centre is the mean energy of the middle 80% of its filled states, over all its element's atoms, and its marks are the means around their 10% and 90% points. Its count includes its share of the bonds, so a formally empty shell has one too.", "What a shell has below the lowest energy that is counted, as in the 2s bands of N, O and F, is left out, so its count can be short.", "Energies are from the valence-band top, and states are counted down to −12 eV, or −17 for Rb 4p. A shell may have gaps between its marks, so its centre is a mean and needn't be a level. Weight in a distant band can pull a mark far out, and the centre too.", "The U lowers the filled states of the shell that it acts on and raises the empty ones, so these figures depend on its size.", "The shares of the highest filled and the lowest empty state are means over any states that are degenerate with them. Those within 0.3 eV can differ, since a flatter band nearby can outweigh that state.", "The rest of the states lies in shells that aren't named, such as most elements' outer s, or in no orbital, as between the atoms. Most metals' empty p shells aren't projected on, so their neighbours' counts and shares take in part of that weight.", "These states are calculated without spin–orbit coupling, which would split Rb 4p.", "The remaining notes are on the crystal's structure and ground state.", "In our tests on five chlorides and bromides, the gap in r²SCAN with a U was up to 1.5 eV too narrow. We have tested no fluoride, whose gap may be several eV too narrow.", "r²SCAN+U can choose the wrong magnetic order, or give one to a crystal that really has none."], "structure": {"cell": {"a": 4.09, "c": 13.699}, "sites": [["Rb", "4e", 0, 0, 0.3535], ["Ni", "2a", 0, 0, 0], ["F", "4c", 0, 0.5, 0], ["F", "4e", 0, 0, 0.1462]], "relaxed_in": "r²SCAN+U (U = 2.4 eV on Ni)", "starting_structure": "a calculated one from the Materials Project"}, "values": {"filled_shells": {"Rb 4p": {"electrons_per_atom": 6.0, "centre_eV": -7.94, "lower_mark_eV": -8.2, "upper_mark_eV": -7.5}, "Ni 3d": {"electrons_per_atom": 8.2, "centre_eV": -1.47, "lower_mark_eV": -4.2, "upper_mark_eV": -0.1}, "F 2p": {"electrons_per_atom": 5.8, "centre_eV": -2.09, "lower_mark_eV": -4.0, "upper_mark_eV": -0.8}}, "shares_within_0.3_eV_of_the_valence_band_top_percent": {"Ni 3d": 65, "F 2p": 34, "the rest": 1}, "shares_within_0.3_eV_of_the_conduction_band_bottom_percent": {"Ni 3d": 89, "F 2p": 8, "the rest": 4}, "shares_of_the_highest_filled_state_percent": {"Ni 3d": 70, "F 2p": 29, "the rest": 1}, "shares_of_the_lowest_empty_state_percent": {"Ni 3d": 88, "F 2p": 5, "the rest": 7}}, "ground_state": {"method": "r²SCAN+U", "program": "our DFT code", "energy_above_hull_meV_per_atom": 0, "magnetic_order": "antiferromagnetic"}, "notes_on_the_results": {"notes": ["The highest energy at which Rb 4p holds most of the states is −7.66 eV, and the next band begins 2.50 eV above that."]}, "run_times": {"this_property": ["Our DFT code, r²SCAN+U single point with density of states (14 atoms, 5×5×5 k-mesh, 1,210-point k-mesh for the density of states, spin-polarised): 42 s on 16 vCPUs (AMD EPYC)."]}}